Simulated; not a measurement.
{"property": "adsorption energy", "adsorbate": "EtSH", "adsorbate_name": "ethanethiol", "adsorbate_formula": "C2H6S", "surface": "graphite(0001)", "series": ["Adsorption of EtSH on layered materials, changing the material"], "definition": "The energy of the slab with one adsorbate, less those of the relaxed clean slab and the free adsorbate, so that a negative one means binding. It has no zero-point, thermal or spin–orbit term.", "method": "Plane-wave PAW DFT, with a dipole correction and Gaussian smearing of 0.2 eV, extrapolated to none. r²SCAN+rVV10 relaxed the slabs at a cutoff of 570 eV with a shifted 3×3 mesh. rev-vdW-DF2 and RPBE-D3 are self-consistent single points on those structures, at 510 eV. D3 is the dftd3 library's, with zero damping for RPBE. The free adsorbate is in a box, at Γ with 0.01 eV of smearing, relaxed from a conformer that the learned potential OrbMol chose. The DFT code's cutoffs are the middle of a smooth edge, and its single points have its search for lower electronic states. The slab's runs have no spin.", "slab": "The slab was cut from the bulk crystal, with 3 sheets. The lowest 2 are held. Its cell has 150 C, and one adsorbate on one side, which is 0.77 per nm².", "search": "The learned potential PET-MAD with D3 and another learned potential proposed poses from 240 starts and 48 further moves. DFT took a few steps in 10 trials, and went on to relax 4. The search was for the whole molecule, and didn't look for its reactions, whose products may lie much lower. Starts were put in contact, so a barrier may lie between the gas and a structure here.", "known_errors": "Against 9 measured energies of hydrocarbons, N₂ and CO on graphite or graphene, r²SCAN+rVV10 passed our check. It missed them by 0.01 eV on average (3% of their mean), and changes between like cases by 0.02 eV (7%). The other methods' errors in the energies were 6% in rev-vdW-DF2 and 6% in RPBE-D3. None of those adsorbates had S, so this case counts as unchecked. In 76 adsorptions of molecules on silicon and, less often, its oxide and nitride, mostly weak ones, the mean differences from our values corrected to CCSD(T) were 8% (0.05 eV) for r²SCAN+rVV10, 10% for rev-vdW-DF2, 12% for ωB97M-V, 15% for RPBE-D3 and 17% for HSE06-D3. In 70 random cases, two searches that were at least as thorough as this one differed by over 0.05 eV in five (by up to 1.2 eV, or about 50%), and in a sixth only one of them found a minimum with the molecule whole. So a lower structure is missed in a few per cent or more. In 25 cases, 1.3 to 2 times the area moved the energy by 0.02 eV on average (1%), and 0.19 at most. In 27 cases on nine crystalline faces, a slab half as thick again moved it by 0.01 eV on average (1%) and 0.08 at most, but on rutile TiO₂(110) the thickness moved it by up to 0.3 eV (12%).", "adsorption_energy_eV": {"r²SCAN+rVV10": -0.36, "rev-vdW-DF2": -0.34, "RPBE-D3": -0.37}, "agreement": "The 3 functionals agree on the sign. They span 0.03 eV, or 8% of r²SCAN+rVV10's value.", "in_r²SCAN+rVV10": {"geometry": {"about": "A bond here is a distance within 0.4 Å of the sum of two covalent radii, or 0.3 Å with H.", "binding": "No atom of it is within bonding distance of the surface, and it has no ordinary hydrogen bond.", "pair_that_comes_nearest_to_a_bond_ang": {"adsorbate H to surface C": 2.79}, "height_of_its_lowest_C_over_the_outermost_C_ang": 3.41, "largest_move_in_the_slab_but_for_H_ang": {"C": 0.06}, "shortest_distance_to_its_periodic_images_ang": 8.74}, "parts_of_the_energy_eV": {"straining_the_slab": 0.0, "straining_the_adsorbate": 0.0, "joining_the_two_in_those_shapes": -0.36}, "rVV10's_term_within_the_whole_eV": -0.25, "bader_charges_e": {"net_on_the_adsorbate's_atoms": 0.0}, "dipole_of_the_free_adsorbate_debye": 1.72, "work_function_clean_and_covered_eV": [4.29, 4.49], "other_relaxed_structures": [{"binding": "No atom of it is within bonding distance of the surface, and it has no ordinary hydrogen bond.", "energy_from_the_same_zero_eV": -0.31}], "structure": {"about": "In Å, from the slab's nearest atom, with z along the outward normal.", "cell_ang": [[12.274, 0.0, 0.0], [-6.137, 10.629, 0.0], [0.0, 0.0, 28.0]], "adsorbate": ["C -2.90 1.27 3.49", "C -1.60 0.49 3.43", "S -1.81 -1.31 3.65", "H -2.71 2.33 3.33", "H -3.59 0.94 2.71", "H -3.39 1.14 4.46", "H -1.07 0.67 2.49", "H -0.93 0.78 4.24", "H -2.68 -1.48 2.63"], "nearest_atoms_of_the_slab": ["C 0.00 0.00 0.00", "C 0.00 1.42 0.00", "C -1.23 -0.71 0.00", "C -3.68 -2.12 0.01", "C -1.23 2.13 0.00", "C -3.68 -0.71 0.01", "C -2.45 0.00 0.00", "C -2.46 1.42 0.00", "C -3.68 2.13 0.00", "C -2.45 -2.83 0.01", "C -4.91 1.42 0.01", "C -1.23 -2.12 0.00", "C -4.91 0.00 0.01", "C 1.23 -0.71 0.01", "C -3.68 3.54 0.01", "C 1.23 2.13 0.01", "C -4.91 -2.83 0.02", "C -1.23 3.54 0.01", "C -2.46 -4.25 0.01", "C -2.46 4.25 0.02", "C -6.14 2.13 0.02"]}}, "orbital_levels_from_the_vacuum_eV": {"about": "An empty level within 1.2 eV of the vacuum is left out.", "r²SCAN+rVV10": {"free_adsorbate": {"highest_filled": -5.78}}}, "runs_below": "They are those on the slab with its adsorbate, and any that ran out of memory. The references' had like inputs, and are left out with their warnings. The first steps were stopped after six on purpose, which the DFT code can call a failure.", "run_times": ["relaxations with a learned potential, and not DFT (159 atoms): 33 s on one shared H100.", "search for poses with the learned potential PET-MAD-S 1.6.0 and D3 (159 atoms): 2,113 s on 16 vCPUs (AMD EPYC).", "r²SCAN+rVV10 first steps from several poses in the DFT code, 3 runs (159 atoms): 844 to 1,624 s each on 8 vCPUs (AMD EPYC).", "r²SCAN+rVV10 relaxation, 4 runs (159 atoms): 120 to 1,199 s each on 8 vCPUs (AMD EPYC).", "r²SCAN+rVV10 single point, 4 runs (159 atoms): 103 to 920 s each on 8 vCPUs (AMD EPYC, Intel Xeon).", "rev-vdW-DF2 and RPBE single points (159 atoms): 131 s on 8 vCPUs (AMD EPYC)."]}